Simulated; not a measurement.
{"formula": "Pd6GaSn2", "space_group": "P-62m", "property": "plasma frequency and Fermi velocity", "method": {"name": "r²SCAN", "program": "The DFT code and BoltzTraP2 26.3.1", "known_error": "In our tests on 28 metals, its plasma frequencies missed the measured ones by 13% in the median and were mostly too high, most of all in the magnets Fe and FeSn, at 1.7 and 2.6 times the measured."}, "notes": ["BoltzTraP2 interpolated the bands from 294 irreducible k-points. The sums over the Fermi surface are at 300 K, without spin–orbit coupling. The plasma frequency is Drude's, unscreened. All electrons are taken to have one mean free path λ, which isn't calculated. Correlations that make electrons heavier are left out."], "values": {"plasma_frequency_eV": 5.63, "rms_fermi_velocity_1e5_m_per_s": 7.89, "resistivity_times_mean_free_path_1e-16_ohm_m2": 12.6, "lowest_plasma_frequency_eV": 5.57, "highest_plasma_frequency_eV": 5.76, "resistivity_times_mean_free_path_along_best_axis_1e-16_ohm_m2": 11.3, "resistivity_times_mean_free_path_along_worst_axis_1e-16_ohm_m2": 13.4}, "structure": {"cell": {"a": 7.086, "c": 3.378}, "sites": [["Pd", "3f", 0.3823, 0, 0], ["Pd", "3g", 0.7394, 0, 0.5], ["Ga", "1a", 0, 0, 0], ["Sn", "2d", "1/3", "2/3", 0.5]], "relaxed_in": "r²SCAN", "starting_structure": "a calculated one from the Alexandria database"}, "ground_state": {"method": "r²SCAN", "program": "dft", "energy_above_hull_meV_per_atom": 1, "magnetic_order": "none"}, "notes_on_the_results": {"notes": ["The plasma frequency is 5.57 eV in the ab plane and 5.76 along c, with a root mean square of 5.63. On their own k-mesh, these sums have 0.32 states per eV and atom at the Fermi level.", "The resistivity times λ is 13.4 × 10⁻¹⁶ Ω m² in the ab plane and 11.3 along c, with a harmonic mean of 12.6."]}, "run_times": {"this_property": ["r²SCAN single point with band energies, 2 runs (9 atoms, 432 k-points): 30 s (bands at 64 k-points) and 45 s (bands at 140 k-points) on 4 vCPUs (AMD EPYC).", "r²SCAN single point with band energies, 3 runs (9 atoms, 432 k-points): from 22 s (bands at 294 k-points) to 26 s (bands at 320 k-points) on 16 vCPUs (AMD EPYC), summing to 72 s.", "BoltzTraP2, band interpolation and Boltzmann transport, 3 runs (9 atoms, 6 bands): from 8 s (294 irreducible k-points) to 9 s (140 irreducible k-points) on 4 vCPUs (AMD EPYC), summing to 26 s.", "Together these used 26 vCPU-minutes."]}}